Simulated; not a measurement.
{"formula": "C2H8Co2O8P2", "space_group": "P2_1/c", "property": "band gap", "method": {"name": "HSE06, without phonons or spin–orbit coupling", "program": "dft", "known_error": "In our tests on 44 magnetic insulators of 3d metals, HSE06 missed the measured gap, mostly an edge of absorption, by 0.7 eV on average, and was usually too wide."}, "notes": ["Excitations within a partly filled d shell can absorb light far below this gap.", "The remaining notes are on the crystal's structure and ground state.", "r²SCAN+rVV10 can choose the wrong magnetic order, or give one to a crystal that really has none."], "values": {"band_gap_eV": 4.72, "gap_type": "direct", "valence_top_at": "Γ", "conduction_bottom_at": "Γ", "least_direct_gap_eV": 4.72}, "structure": {"cell": {"a": 5.633, "b": 4.733, "c": 15.357, "beta": 101.92}, "sites": [["Co", "4e", 0.2417, 0.1046, 0.2337], ["H", "4e", 0.0474, 0.5324, 0.1391], ["H", "4e", 0.233, 0.5532, 0.5054], ["H", "4e", 0.3234, 0.5343, 0.1392], ["H", "4e", 0.3515, 0.2759, 0.9818], ["C", "4e", 0.3734, 0.0475, 0.9762], ["P", "4e", 0.3108, 0.5356, 0.3597], ["O", "4e", 0.0682, 0.1125, 0.8166], ["O", "4e", 0.1829, 0.09, 0.6337], ["O", "4e", 0.3059, 0.6481, 0.8469], ["O", "4e", 0.4943, 0.6138, 0.6829]], "relaxed_in": "r²SCAN+rVV10", "starting_structure": "a measured one from the Crystallography Open Database"}, "ground_state": {"method": "r²SCAN+rVV10", "program": "dft", "energy_above_hull_meV_per_atom": 43, "band_gap_eV": 1.71, "magnetic_order": "antiferromagnetic"}, "run_times": {"this_property": ["HSE06 single point with band energies (44 atoms, 18 k-points, bands at 10 k-points, spin-polarised): 2.6 min on 16 vCPUs (AMD EPYC)."]}}